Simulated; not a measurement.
{"formula": "AcMnTeO6", "space_group": "Cc", "property": "refractive index and optical absorption", "method": {"name": "r²SCAN+U by independent particles, moved to HSE06's gap, without excitons, local fields, phonons or spin–orbit coupling", "program": "dft", "known_error": "We have no test on magnets, and in our tests on 54 other crystals with direct gaps over 1.2 eV, it missed the refractive index measured below the gap by 3% on average."}, "notes": ["The onsets share the error of HSE06's gap. In our tests on 44 magnetic insulators of 3d metals, HSE06 missed the measured gap, mostly an edge of absorption, by 0.7 eV on average, and was usually too wide.", "Coordinates of k are in the reciprocal axes of the conventional cell.", "The remaining notes are on the crystal's structure and ground state.", "In our tests on oxides, the gap in r²SCAN with a U missed measured ones by 0.5 eV on average, and was about as often too wide as too narrow.", "r²SCAN+U can choose the wrong magnetic order, or give one to a crystal that really has none."], "caution": "Some of these results are doubtful; see the notes after them.", "values": {"refractive_index_at_long_wavelengths": 1.91, "electronic_permittivity": 3.66, "refractive_index_at_589_nm": 1.96, "refractive_index_at_589_nm_by_polarisation": {"at 12° from c": 1.9, "along b": 1.96, "at 13° from a": 2.01}, "birefringence_at_long_wavelengths": 0.095, "birefringence_at_589_nm": 0.116, "abbe_number": 23, "onset_of_direct_absorption_at_1_per_μm_eV": 3.02, "onset_above_band_gap_eV": 0.14, "onset_of_direct_absorption_at_10_per_μm_eV": 4.66, "direct_absorption_at_589_nm_per_μm": 0, "efficiency_of_an_ideal_solar_cell_0.5_μm_thick_by_direct_absorption_percent": 3.0}, "structure": {"cell": {"a": 5.166, "b": 9.216, "c": 10.743, "beta": 91.03}, "sites": [["Mn", "4a", 0, 0.1645, 0], ["Ac", "4a", 0.0026, 0.4982, 0.7503], ["Te", "4a", 0.4969, 0.3325, 0.9994], ["O", "4a", 0.1126, 0.0232, 0.3869], ["O", "4a", 0.1756, 0.316, 0.4051], ["O", "4a", 0.183, 0.3046, 0.8993], ["O", "4a", 0.2864, 0.1798, 0.6096], ["O", "4a", 0.3098, 0.1918, 0.1009], ["O", "4a", 0.3677, 0.4959, 0.0938]], "relaxed_in": "r²SCAN+U (U = 1.7 eV on Mn)", "starting_structure": "a guess, made by putting other elements into another crystal's structure, and relaxing or resizing it with learned potentials"}, "ground_state": {"method": "r²SCAN+U", "program": "dft", "energy_above_hull_meV_per_atom": 0, "magnetic_order": "ferromagnetic", "kind_of_order_is_decided_in_this_method": false}, "notes_on_the_results": {"notes": ["Every transition is moved up by 1.56 eV, which makes the least direct gap 3.02 eV, as in HSE06. The band gap in HSE06 is 2.88 eV, and without phonons nothing is absorbed between the two.", "The transition across r²SCAN+U's least direct gap, at the zone-boundary point k = (0.5, 0.5, −0.5), is weak: its Kane energy 2|p|²/m is 0.08 eV, as a mean over polarisations. No transition at that point up to 3.0 eV higher has a mean Kane energy of 1 eV.", "Some polarisation reaches 1 per μm at 3.02 eV, and at 3.17 eV all of them do, a spread of 0.15 eV. The first polarisation lies along b and the last nearly perpendicular to the ab plane, 90° apart.", "Up to 10 eV, the mean ε₂, smoothed by 0.1 eV, has peaks of 0.70 at 3.2 eV, 1.3 at 5.2 eV, 2.5 at 6.8 eV and 3.1 at 7.9 eV.", "Sunlight (AM1.5G) offers 2.6 mA/cm² above the band gap of 2.88 eV, of which a film 500 nm thick on a mirror, with no reflection at its front, absorbs 1.3 by direct transitions. With only the radiative loss of a perfect absorber with that gap, a film's efficiency would be 3.0%. That is as uncertain as the absorption near the edge.", "The shift exceeds the gap that it corrects, so the strength of the absorption near the edge is uncertain. Where that absorption is strong, the index is uncertain too, even at long wavelengths. In a magnet one shift for all transitions is crude, and those within an ion's own shell, which colour many such crystals, are missing. If p, d or f levels of Te form a band edge, spin–orbit coupling mixes them, which can brighten a weak or forbidden transition, though not one that parity forbids, and can shrink the spread between polarisations.", "The remaining notes are on the crystal's structure and ground state.", "The magnetic order is undecided, since the lowest states are too close to rank with confidence."]}, "run_times": {"this_property": ["HSE06 single point with band energies (18 atoms, 30 k-points, bands at 4 k-points, spin-polarised): 76 s on 32 vCPUs (Intel Xeon).", "r²SCAN+U single point with independent-particle optics, 2 runs (18 atoms, 192 k-points, spin-polarised): 62 s (1 k-point for the optics, 58 empty bands) and 21 min (89 empty bands, k·p interpolation between the k-points) on 16 vCPUs.", "Together these used 6.5 vCPU-hours."]}}